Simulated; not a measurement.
{"formula": "Na2AgRhBr6", "space_group": "R3", "property": "Bader charges", "method": {"name": "r²SCAN+rVV10, with Bader's analysis of the density", "program": "our DFT code", "known_error": "In our tests on over 100 crystals, our DFT code's and VASP's mean charges of an element differed by 0.01 e in the median, and by about 0.3 e at most, in perchlorates, where our DFT code's match a calculation with all the electrons."}, "notes": ["A Bader charge is not an oxidation state: in a salt it's usually smaller, and in an alloy it also counts how the atoms share the space.", "Our own script averages the atoms' charges, and gives any maximum of the density on a bond between two like atoms of a non-metal or metalloid to those atoms.", "The remaining notes are on the crystal's structure and ground state.", "r²SCAN+rVV10 puts Cu's and Ag's filled d levels too high, so such a compound's gap is typically 1 to 2 eV too narrow, and can close."], "structure": {"cell": {"a": 7.05, "c": 18.04}, "sites": [["Na", "3a", 0, 0, 0], ["Na", "3a", 0, 0, 0.487], ["Ag", "3a", 0, 0, 0.1982], ["Rh", "3a", 0, 0, 0.691], ["Br", "9b", 0.0212, 0.3979, 0.437], ["Br", "9b", 0.0612, 0.6968, 0.2761]], "relaxed_in": "r²SCAN+rVV10", "starting_structure": "a calculated one from the Alexandria database"}, "values": {"mean_charges_e": {"Na": 0.87, "Ag": 0.56, "Rh": 0.72, "Br": -0.51}, "mean_basin_volumes_Å3": {"Na": 9.7, "Ag": 19.4, "Rh": 14.9, "Br": 34.1}}, "ground_state": {"method": "r²SCAN+rVV10", "program": "our DFT code", "energy_above_hull_meV_per_atom": 53, "magnetic_order": "none"}, "run_times": {"this_property": ["Our DFT code, r²SCAN+rVV10 single point with Bader charges (10 atoms, 162 k-points): 53 s on 4 vCPUs (Intel Xeon)."]}}